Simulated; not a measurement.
{"formula": "LaRhAsF", "space_group": "P4/nmm", "property": "electric field gradients and quadrupole couplings", "method": {"name": "r²SCAN", "program": "dft", "known_error": "In our tests on 74 crystals, 83 quadrupole couplings of various elements lay typically 10% from the measured ones, and within 25% four times in five, though small ones can be far off."}, "notes": ["The gradients are for atoms at rest. Vzz is the tensor's principal value of largest size. A coupling is the size of eQVzz/h, for the isotope's tabulated quadrupole moment Q (Stone, IAEA, INDC(NDS)-0833, 2021)."], "caution": "Some of these results are doubtful; see the notes after them.", "structure": {"origin_choice": 2, "cell": {"a": 4.034, "c": 8.736}, "sites": [["La", "2c", 0.25, 0.25, 0.3141], ["Rh", "2a", 0.75, 0.25, 0], ["As", "2c", 0.25, 0.25, 0.8348], ["F", "2b", 0.75, 0.25, 0.5]], "relaxed_in": "r²SCAN", "starting_structure": "a calculated one from the Alexandria database"}, "values": {"sites": {"La": {"Vzz_1e21_V_per_m2": -3.38, "asymmetry": 0.0, "isotope": "139La", "quadrupole_coupling_size_MHz": 16.9, "highest_NQR_line_MHz": 3.61}, "Rh": {"Vzz_1e21_V_per_m2": -1.56, "asymmetry": 0.0}, "As": {"Vzz_1e21_V_per_m2": -6.99, "asymmetry": 0.0, "Vzz_axis": "along c", "isotope": "75As", "quadrupole_coupling_size_MHz": 52.6, "highest_NQR_line_MHz": 26.3}, "F": {"Vzz_1e21_V_per_m2": 1.19, "asymmetry": 0.0}}}, "ground_state": {"method": "r²SCAN", "program": "dft", "energy_above_hull_meV_per_atom": 52, "magnetic_order": "none"}, "notes_on_the_results": {"notes": ["By Löwdin's projections, As's p orbital along the axis of Vzz holds 1.29 electrons, and the two across it 1.18 each on average. These counts move charge from anions to cations, so they compare only between sites with like neighbours, and to about 0.03 electron. In our tests an imbalance of under 0.2 electron followed the gradient poorly.", "At La, Rh and F, a coarser mesh of k-points may change the gradient by up to a quarter, or by 0.04 × 10²¹ V/m² where it is small."]}, "run_times": {"this_property": ["r²SCAN single point with electric field gradients (8 atoms, 2,700 k-points): 14 s on 16 vCPUs (AMD EPYC).", "r²SCAN single point with electric field gradients (8 atoms, 1,210 k-points): 24 s on 4 vCPUs (AMD EPYC).", "r²SCAN single point (8 atoms, 576 k-points): 22 s on 4 vCPUs (AMD EPYC).", "Together these used 6.8 vCPU-minutes."]}}